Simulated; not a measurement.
{"formula": "Cd2OBrF", "space_group": "C2/m", "property": "electric field gradients and quadrupole couplings", "method": {"name": "r²SCAN", "program": "dft", "known_error": "In our tests on 74 crystals, 83 quadrupole couplings of various elements lay typically 10% from the measured ones, and within 25% four times in five, though small ones can be far off."}, "notes": ["The gradients are for atoms at rest. Vzz is the tensor's principal value of largest size. A coupling is the size of eQVzz/h, for the isotope's tabulated quadrupole moment Q (Stone, IAEA, INDC(NDS)-0833, 2021). A site's number counts its element's sites in the structure's order.", "The remaining notes are on the crystal's structure and ground state.", "The gap of an oxide of Zn, Cd, In or tetravalent Sn in r²SCAN is often half the real one."], "caution": "Some of these results are doubtful; see the notes after them.", "values": {"sites": {"Cd1": {"Vzz_1e21_V_per_m2": -12.4, "asymmetry": 0.57}, "Cd2": {"Vzz_1e21_V_per_m2": 12.3, "asymmetry": 0.55}, "O": {"Vzz_1e21_V_per_m2": -3.23, "asymmetry": 0.86, "isotope": "17O", "quadrupole_coupling_size_MHz": 2.0, "highest_NQR_line_MHz": 0.542}, "Br": {"Vzz_1e21_V_per_m2": -5.47, "asymmetry": 0.74, "Vzz_axis": "at 76° to its shortest bond (to Cd)", "isotope": "79Br", "quadrupole_coupling_size_MHz": 40.8, "highest_NQR_line_MHz": 22.2}, "F": {"Vzz_1e21_V_per_m2": -4.53, "asymmetry": 0.51}}}, "structure": {"cell": {"a": 12.75, "b": 3.9, "c": 9.371, "beta": 127.82}, "sites": [["Cd", "4i", 0.0745, 0, 0.3177], ["Cd", "4i", 0.3292, 0, 0.9587], ["O", "4i", 0.1311, 0, 0.906], ["Br", "4i", 0.3319, 0, 0.4095], ["F", "4i", 0.4222, 0, 0.8169]], "relaxed_in": "r²SCAN", "starting_structure": "a calculated one from the Alexandria database"}, "ground_state": {"method": "r²SCAN", "program": "dft", "energy_above_hull_meV_per_atom": 66, "magnetic_order": "none"}, "notes_on_the_results": {"notes": ["By Löwdin's projections, Br's p orbital along the axis of Vzz holds 1.89 electrons, and the two across it 1.87 each on average. These counts move charge from anions to cations, so they compare only between sites with like neighbours, and to about 0.03 electron. In our tests an imbalance of under 0.2 electron followed the gradient poorly.", "Where the asymmetry is near 1, Vzz's sign and axis say little."]}, "run_times": {"this_property": ["r²SCAN single point with electric field gradients (10 atoms, 225 k-points): 25 s on 4 vCPUs (Intel Xeon).", "r²SCAN single point (10 atoms, 225 k-points): 35 s on 4 vCPUs (Intel Xeon).", "Together these used 4.0 vCPU-minutes."]}}